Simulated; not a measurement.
{"formula": "ZnP3", "space_group": "Pmmn", "property": "plasma frequency and Fermi velocity", "method": {"name": "r²SCAN", "program": "The DFT code and BoltzTraP2 26.3.1", "known_error": "In our tests on 28 metals, its plasma frequencies missed the measured ones by 13% in the median and were mostly too high, most of all in the magnets Fe and FeSn, at 1.7 and 2.6 times the measured."}, "notes": ["BoltzTraP2 interpolated the bands from 1596 irreducible k-points. The sums over the Fermi surface are at 300 K, without spin–orbit coupling. The plasma frequency is Drude's, unscreened. All electrons are taken to have one mean free path λ, which isn't calculated. Correlations that make electrons heavier are left out."], "caution": "Some of these results are doubtful; see the notes after them.", "structure": {"origin_choice": 2, "cell": {"a": 4.195, "b": 7.269, "c": 4.863}, "sites": [["Zn", "2a", 0.25, 0.25, 0.0842], ["P", "2b", 0.25, 0.75, 0.1544], ["P", "4e", 0.25, 0.0022, 0.4044]], "relaxed_in": "r²SCAN", "starting_structure": "a calculated one from the Alexandria database"}, "values": {"plasma_frequency_eV": 4.46, "rms_fermi_velocity_1e5_m_per_s": 13.8, "resistivity_times_mean_free_path_1e-16_ohm_m2": 34.1, "lowest_plasma_frequency_eV": 0.38, "highest_plasma_frequency_eV": 7.7, "resistivity_times_mean_free_path_along_best_axis_1e-16_ohm_m2": 11.4, "resistivity_times_mean_free_path_along_worst_axis_1e-16_ohm_m2": null}, "ground_state": {"method": "r²SCAN", "program": "dft", "energy_above_hull_meV_per_atom": 69, "magnetic_order": "none"}, "notes_on_the_results": {"notes": ["The plasma frequency is 7.70 eV along a, 0.54 along b and 0.38 along c, with a root mean square of 4.46. On their own k-mesh, these sums have 0.074 states per eV and atom at the Fermi level.", "The resistivity times λ is 11.4 × 10⁻¹⁶ Ω m² along a, 2300 along b and 4300 along c, with a harmonic mean of 34.1. A product of over 999 isn't given as a value, since it is only rough, and the k-mesh's noise can make it far too low.", "Its free electrons move almost only along one direction. Such a metal often opens a gap by a Peierls distortion, which needs a larger cell or less symmetry than the relaxation allows."]}, "run_times": {"this_property": ["r²SCAN single point with band energies (8 atoms, 288 k-points, bands at 105 k-points): 16 s on 4 vCPUs (AMD EPYC).", "r²SCAN single point with band energies, 6 runs (8 atoms, 288 k-points): from 6 s (bands at 244 k-points) to 21 s (bands at 1,596 k-points) on 16 vCPUs (AMD EPYC), summing to 67 s.", "BoltzTraP2, band interpolation and Boltzmann transport, 4 runs (8 atoms, 2 bands): from 3 s (105 irreducible k-points) to 13 s (1,596 irreducible k-points) on 4 vCPUs (Intel Xeon), summing to 22 s.", "Together these used 20 vCPU-minutes."]}}